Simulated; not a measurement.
{"series": "Scattering at W(110), with one point defect in a cell", "what_changes": "the defect", "about": "These values are gathered from the members' own records, and the series may have further members that aren't given here. A pair of members is compared in the methods that have both. The methods disagree on it if two put it in opposite orders, each by more than any stated margin, and it's otherwise too close to tell if one is within that margin. Signs are counted likewise. A percentage is null where the mean size is within the margin. Agreement between methods doesn't show that they're right.", "quantities": [{"quantity": "drift_lost", "methods_and_checks": ["Plane-wave PAW DFT in the DFT code gave the probabilities with which the face reflects each Bloch state at the Fermi level of a half-infinite crystal into each other one. Boltzmann's equation then gave what that costs a current along the face, with the crystal's own band velocities and one mean free path for all states. Nothing is fitted. Structures were relaxed in r²SCAN (with rVV10 under a sheet), in cells about 1 nm wide, but for steps and ordered layers. A learned potential first relaxed any defects and roughness, and annealed or melted any cover that was laid at random, which may have ordered. All methods share those structures. Faces and their endings were chosen by their geometry, and not by their energies. drift_lost is 0 for a face that keeps every electron's velocity along it, and 1 for a diffuse one, and it passes 1 where electrons are turned back. One minus it is the specularity that gives a thick film the same resistivity under Fuchs' boundary condition on this crystal's own Fermi surface. That isn't the one that the free-electron formula would fit, nor the share that keeps its wavevector. The added resistivity times the thickness is for one such face on a film that is much thicker than the mean free path, and doesn't depend on that path. Both are means over the current's directions in the face, unless one is named. A point defect's cross-section is the rise in drift_lost over the flat bare face's, times the area for each defect. The atoms are frozen. Left out are roughness on scales beyond the cell, any conduction by surface states or by a covering layer itself, collisions while an electron lingers at the face, and a thin film's own quantised bands. This method missed its lab check. The main method differed from 14 measured rises in resistivity of thin single-crystal films, of 6 elemental metals, by a factor of 1.8 on average (all too low), with a guessed roughness or cover and the other face diffuse. In the one magnet it was over fourfold too low. It differed from 12 measured effects of covering or roughening a face by a factor of 2.0 on average, and on differences between one metal's covers did hardly better than predicting none. Nearly all of those measurements are from one laboratory. No compound has a firm check. Earlier calculations of scattering at faces missed too. For adsorbates in eight small cells, a cutoff of 570 eV, a thicker slab and a denser self-consistent mesh each moved drift_lost by at most 1.5%, four times the summed k-points by at most 3% (but one bare face's by 7%), and a deeper and finer relaxation by at most 6%. Cells 1.5 times as wide moved it by at most 3% for four rough faces and by +13% for an oxidised one, and raised four lone adsorbates' cross-sections by 0 to 23%. A smearing of 0.2 eV can itself change a face's reflections. Quantum wave packets, in tight-binding models fitted to DFT, were run on wide unrelaxed films 4 to 10 nm thick, with a lifetime of 15 fs. Their rise over the bulk's resistivity was the following multiple of this model's for the same finite film: 1.07 to 1.4 for rough Cu(111) and Cu(100), 1.4 to 1.6 for rough Rh(111), 1.6 to 2.4 for rough Mo(100), 0.8 to 0.9 for flat Cu(111), 1.2 to 1.3 for flat Rh(111), and 1.6 to 1.9 for flat Mo(100). On flat Cu(100) they gave a rise of 2 to 4%, where this model gives under 0.5%."], "members": [{"member": "flat and bare", "r²SCAN": 0.041, "PBEsol": 0.06, "LAK": 0.028, "PBEsol+SOC": 0.067}, {"member": "one adsorbed Al in the cell", "note": "It has one in each 114 Å².", "r²SCAN": 0.312, "PBEsol": 0.311, "LAK": 0.306, "PBEsol+SOC": 0.365}, {"member": "one adsorbed C in the cell", "note": "It has one in each 114 Å².", "r²SCAN": 0.319, "PBEsol": 0.328, "LAK": 0.322, "PBEsol+SOC": 0.364}, {"member": "one adsorbed Cl in the cell", "note": "It has one in each 114 Å².", "r²SCAN": 0.181, "PBEsol": 0.198, "LAK": 0.142, "PBEsol+SOC": 0.205}, {"member": "one adsorbed F in the cell", "note": "It has one in each 114 Å².", "r²SCAN": 0.26, "PBEsol": 0.254, "LAK": 0.26, "PBEsol+SOC": 0.275}, {"member": "one adsorbed H in the cell", "note": "It has one in each 114 Å².", "r²SCAN": 0.106, "PBEsol": 0.124, "LAK": 0.073, "PBEsol+SOC": 0.123}, {"member": "one adsorbed N in the cell", "note": "It has one in each 114 Å².", "r²SCAN": 0.352, "PBEsol": 0.353, "LAK": 0.326, "PBEsol+SOC": 0.376}, {"member": "one adsorbed O in the cell", "note": "It has one in each 114 Å².", "r²SCAN": 0.231, "PBEsol": 0.254, "LAK": 0.235, "PBEsol+SOC": 0.278}, {"member": "one adsorbed Ru in the cell", "note": "It has one in each 114 Å².", "r²SCAN": 0.295, "PBEsol": 0.303, "LAK": 0.279, "PBEsol+SOC": 0.349}, {"member": "one adsorbed S in the cell", "note": "It has one in each 114 Å².", "r²SCAN": 0.184, "PBEsol": 0.195, "LAK": 0.172, "PBEsol+SOC": 0.22}, {"member": "one adsorbed Si in the cell", "note": "It has one in each 114 Å².", "r²SCAN": 0.301, "PBEsol": 0.305, "LAK": 0.313, "PBEsol+SOC": 0.351}, {"member": "one adsorbed Ta in the cell", "note": "It has one in each 114 Å².", "r²SCAN": 0.381, "PBEsol": 0.389, "LAK": 0.397, "PBEsol+SOC": 0.424}, {"member": "one adsorbed Ti in the cell", "note": "It has one in each 114 Å². Its own record has a doubt.", "r²SCAN": 0.405, "PBEsol": 0.403, "LAK": 0.423, "PBEsol+SOC": 0.444}, {"member": "one adsorbed W in the cell", "note": "It has one in each 114 Å².", "r²SCAN": 0.363, "PBEsol": 0.371, "LAK": 0.368, "PBEsol+SOC": 0.402}, {"member": "one of its outermost W atoms missing from the cell", "note": "It has one in each 114 Å².", "r²SCAN": 0.408, "PBEsol": 0.38, "LAK": 0.412, "PBEsol+SOC": 0.457}], "agreement": {"margin": 0.02, "all methods": {"on_each_member's_sign": {"agree": 15, "disagree": 0}, "on_each_pair's_order": {"agree": 87, "disagree": 0, "too_close_to_tell": 18}}, "PBEsol against r²SCAN": {"on_each_member's_sign": {"agree": 15, "disagree": 0}, "on_each_pair's_order": {"agree": 92, "disagree": 0, "too_close_to_tell": 13}, "mean_difference": 0.00593, "mean_absolute_difference_as_percent_of_the_mean_size": 3.9, "mean_absolute_difference_in_changes_between_members_as_percent_of_their_mean_size": 10.9}, "LAK against r²SCAN": {"on_each_member's_sign": {"agree": 15, "disagree": 0}, "on_each_pair's_order": {"agree": 91, "disagree": 0, "too_close_to_tell": 14}, "mean_difference": -0.00553, "mean_absolute_difference_as_percent_of_the_mean_size": 5.0, "mean_absolute_difference_in_changes_between_members_as_percent_of_their_mean_size": 16.1}, "PBEsol+SOC against r²SCAN": {"on_each_member's_sign": {"agree": 15, "disagree": 0}, "on_each_pair's_order": {"agree": 91, "disagree": 0, "too_close_to_tell": 14}, "mean_difference": 0.0374, "mean_absolute_difference_as_percent_of_the_mean_size": 13.6, "mean_absolute_difference_in_changes_between_members_as_percent_of_their_mean_size": 12.2}}}]}